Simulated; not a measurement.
{"formula": "Rb2Ce3S6", "space_group": "C2/m", "property": "electric field gradients and quadrupole couplings", "method": {"name": "r²SCAN+rVV10", "program": "dft", "known_error": "In our tests on 74 crystals, none a known magnet or with a U, 83 quadrupole couplings lay typically 10% from the measured ones, but small ones can be far off, and in four salts with nearly degenerate d orbitals Fe's Mössbauer splittings were mostly 1.6 to 3 times too large."}, "notes": ["The gradients are for atoms at rest. Vzz is the tensor's principal value of largest size. A coupling is the size of eQVzz/h, for the isotope's tabulated quadrupole moment Q (Stone, IAEA, INDC(NDS)-0833, 2021). A site's number counts its element's sites in the structure's order.", "Spin–orbit coupling is left out, which can move the gradients at and beside Ce. In our tests it moved some heavy elements' by next to nothing, and Bi's in Bi₂Se₃ by over half.", "The gradients are those of the magnetic state, whose order, uneven filling of the orbitals or slight distortion can give a site a gradient or an asymmetry that the structure's symmetry forbids. Where it makes a site's atoms differ, the largest is given. An NQR line leaves out the hyperfine field of that order, which would split it.", "The remaining notes are on the crystal's structure and ground state.", "r²SCAN leaves the 4f electron of trivalent Ce at the Fermi level, which can make an insulator a metal. A partly filled 4f shell has several states in r²SCAN, and a calculation can end in one that is up to 0.1 eV per atom above the lowest.", "r²SCAN+rVV10 can give a metal moments that are too large, or that the real one lacks, and can choose the wrong order."], "caution": "Some of these results are doubtful; see the notes after them.", "structure": {"cell": {"a": 7.211, "b": 12.484, "c": 8.042, "beta": 107.3}, "sites": [["Rb", "4g", 0, 0.1672, 0], ["Ce", "2c", 0, 0, 0.5], ["Ce", "4h", 0, 0.3343, 0.5], ["S", "4i", 0.267, 0, 0.309], ["S", "8j", 0.2283, 0.1681, 0.6901]], "relaxed_in": "r²SCAN+rVV10", "starting_structure": "a calculated one from the Alexandria database"}, "values": {"sites": {"Rb": {"Vzz_1e21_V_per_m2": -4.56, "asymmetry": 0.01, "Vzz_axis": "at 45° to its shortest bond (to S)", "isotope": "87Rb", "quadrupole_coupling_size_MHz": 14.7, "highest_NQR_line_MHz": 7.36}, "Ce1": {"Vzz_1e21_V_per_m2": null}, "Ce2": {"Vzz_1e21_V_per_m2": null}, "S1": {"Vzz_1e21_V_per_m2": 0.61, "asymmetry": 0.62, "isotope": "33S", "quadrupole_coupling_size_MHz": 1.02, "highest_NQR_line_MHz": 0.541}, "S2": {"Vzz_1e21_V_per_m2": 0.47, "asymmetry": 0.8, "isotope": "33S", "quadrupole_coupling_size_MHz": 0.792, "highest_NQR_line_MHz": 0.436}}}, "ground_state": {"method": "r²SCAN+rVV10", "program": "dft", "energy_above_hull_meV_per_atom": 21, "magnetic_order": "ferromagnetic", "kind_of_order_is_decided_in_this_method": false}, "notes_on_the_results": {"notes": ["In 10²¹ V/m², Vzz comes out as +7.13 (asymmetry 0.23) at Ce1 and +6.99 (asymmetry 0.09) at Ce2. That isn't given as a value, since the f shell may be partly filled, and this calculation can't be relied on for which of its orbitals are filled.", "At S1 and S2, a coarser mesh of k-points may change the gradient by up to a quarter, or by 0.04 × 10²¹ V/m² where it is small.", "The remaining notes are on the crystal's structure and ground state.", "The magnetic order is undecided, since the lowest states are too close to rank with confidence."]}, "run_times": {"this_property": ["r²SCAN+rVV10 single point with electric field gradients, 2 runs (11 atoms, spin-polarised): 5.2 min (567 k-points) and 9.1 min (294 k-points) on 16 vCPUs (Intel Xeon)."]}}